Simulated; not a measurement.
{"formula": "CaCuIn4", "space_group": "Cmcm", "property": "plasma frequency and Fermi velocity", "method": {"name": "r²SCAN", "program": "The DFT code and BoltzTraP2 26.3.1", "known_error": "In our tests on 28 metals, its plasma frequencies missed the measured ones by 13% in the median and were mostly too high, most of all in the magnets Fe and FeSn, at 1.7 and 2.6 times the measured."}, "notes": ["BoltzTraP2 interpolated the bands from 4426 irreducible k-points. The sums over the Fermi surface are at 300 K, without spin–orbit coupling. The plasma frequency is Drude's, unscreened. All electrons are taken to have one mean free path λ, which isn't calculated. Correlations that make electrons heavier are left out."], "values": {"plasma_frequency_eV": 4.97, "rms_fermi_velocity_1e5_m_per_s": 8.56, "resistivity_times_mean_free_path_1e-16_ohm_m2": 18.5, "lowest_plasma_frequency_eV": 4.54, "highest_plasma_frequency_eV": 5.53, "resistivity_times_mean_free_path_along_best_axis_1e-16_ohm_m2": 16.2, "resistivity_times_mean_free_path_along_worst_axis_1e-16_ohm_m2": 20.8}, "structure": {"cell": {"a": 4.457, "b": 16.739, "c": 7.437}, "sites": [["Ca", "4c", 0, 0.3764, 0.25], ["Cu", "4c", 0, 0.7272, 0.25], ["In", "4a", 0, 0, 0], ["In", "4c", 0, 0.569, 0.25], ["In", "8f", 0, 0.1848, 0.0486]], "relaxed_in": "r²SCAN", "starting_structure": "a calculated one from the Alexandria database"}, "ground_state": {"method": "r²SCAN", "program": "dft", "energy_above_hull_meV_per_atom": 17, "magnetic_order": "none"}, "notes_on_the_results": {"notes": ["The plasma frequency is 5.53 eV along a, 4.78 along b and 4.54 along c, with a root mean square of 4.97. On their own k-mesh, these sums have 0.30 states per eV and atom at the Fermi level.", "The resistivity times λ is 16.2 × 10⁻¹⁶ Ω m² along a, 19.1 along b and 20.8 along c, with a harmonic mean of 18.5.", "The remaining notes are on the crystal's structure and ground state.", "The crystal's relaxation began in space group P2_1/m with 12 atoms in the primitive cell, and ended within 0.03 Å of the higher symmetry of space group Cmcm."]}, "run_times": {"this_property": ["r²SCAN single point with band energies, 11 runs (12 atoms, 162 k-points): from 17 s (bands at 93 k-points) to 58 s (bands at 1,475 k-points) on 16 vCPUs (AMD EPYC), summing to 6.8 min.", "BoltzTraP2, band interpolation and Boltzmann transport, 4 runs (12 atoms, 7 bands): from 12 s (93 irreducible k-points) to 29 s (1,568 irreducible k-points) on 4 vCPUs (AMD EPYC), summing to 78 s.", "BoltzTraP2, band interpolation and Boltzmann transport (12 atoms, 7 bands, 4,426 irreducible k-points): 53 s on 32 vCPUs (Intel Xeon).", "Together these used 2.4 vCPU-hours."]}}